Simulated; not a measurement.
{"formula": "Ba3CuAu", "space_group": "C2/m", "property": "relaxed structure and formation energy", "method": {"name": "r²SCAN+rVV10", "program": "dft", "known_error": "On layered crystals in our tests, it missed measured formation enthalpies by 0.08 eV per atom and volumes by 1.9% on average. Its competing phases and elements may have used any of our builds. Put on one zero, their energies agreed within 0.13 meV per atom in nine of ten, but about one magnetic run in fifty ended in another state."}, "notes": ["A learned potential took the relaxation's first steps, and DFT finished it. No distortion of lower symmetry was looked for, except any that an order of spins or orbitals brings, so the crystal may be unstable against one.", "The values with spin–orbit coupling rest on a further run, with no atom moved and the spins started along c. All the others leave it out.", "The hull is built from a list of measured and predicted phases of these elements, in the same method. Most of those were relaxed by a learned potential and then loosely by DFT, which in a few left the potential's cell as it was.", "In our tests the cohesive energies of 22 transition metals missed by 0.4 eV per atom on average, and a compound carries its elements' errors in proportion.", "The states at the Fermi level are averaged over about 0.1 eV.", "A label such as Ba1 counts that element's sites, in the structure's order.", "The formation energy is relative to bcc Ba, fcc Cu and fcc Au.", "Our list of phases has no other structure of this formula, so none was compared."], "caution": "Some of these results are doubtful; see the notes after them.", "values": {"formation_energy_eV_per_atom": -0.29, "energy_above_hull_meV_per_atom": 32, "cohesive_energy_eV_per_atom": 3.21, "band_gap_eV": 0.0, "states_at_fermi_level_per_eV_per_atom": 0.8, "unenhanced_sommerfeld_coefficient_mJ_per_K2_per_mol_of_atoms": 1.88, "density_g_per_cm3": 5.6, "volume_Å3_per_atom": 39.89, "magnetic_order": "ferromagnetic", "kind_of_order_is_decided_in_this_method": false, "net_moment_μB_per_formula_unit": 0.21, "formation_energy_with_spin_orbit_eV_per_atom": -0.288, "band_gap_with_spin_orbit_eV": 0.0, "states_at_fermi_level_with_spin_orbit_per_eV_per_atom": 0.81, "dimensions_of_bonding": 2, "is_polar": false, "nearest_neighbours_Å": {"Cu–Cu": 2.41, "Ba–Cu": 3.15, "Ba–Au": 3.31}, "neighbours": {"Ba1": "4 Au (2 at 3.34 and 2 at 3.41 Å) and 6 Ba at 3.92 to 4.41 Å", "Ba2": "3 Cu (1 at 3.26 and 2 at 3.39 Å), 2 Au at 3.43 Å and 6 Ba at 4.16 to 4.33 Å", "Ba3": "3 Cu (1 at 3.15 and 2 at 3.26 Å) and 1 Au at 3.31 Å", "Cu": "2 Cu at 2.41 Å (128° apart) and 6 Ba (1 at 3.15, 3 at 3.26 and 2 at 3.39 Å)", "Au": "7 Ba at 3.31 to 3.43 Å and 1 Au at 3.40 Å"}, "lowest_mixture_of_other_formulas": [{"formula": "BaCu", "space_group": "P6_3/mmc", "share_of_atoms": 0.4, "formation_energy_eV_per_atom": -0.016, "structure_is_from": "the Materials Project"}, {"formula": "Ba3Au2", "space_group": "R-3", "share_of_atoms": 0.333, "formation_energy_eV_per_atom": -0.629, "structure_is_from": "the Materials Project"}, {"formula": "Ba3Au", "space_group": "P6_322", "share_of_atoms": 0.267, "formation_energy_eV_per_atom": -0.397, "structure_is_from": "our own calculations"}], "energy_above_that_mixture_meV_per_atom": 32}, "structure": {"cell": {"a": 19.035, "b": 4.33, "c": 9.877, "beta": 101.48}, "sites": [["Ba", "4i", 0.0558, 0, 0.3534], ["Ba", "4i", 0.2206, 0, 0.7], ["Ba", "4i", 0.3979, 0, 0.0421], ["Cu", "4i", 0.2317, 0, 0.0333], ["Au", "4i", 0.421, 0, 0.3836]], "relaxed_in": "r²SCAN+rVV10", "before_relaxation": {"source": "a calculated one from the Alexandria database", "space_group": "C2/m", "cell": {"a": 19.282, "b": 4.429, "c": 9.919, "beta": 100.08}, "sites": [["Ba", "4i", 0.0539, 0, 0.3471], ["Ba", "4i", 0.2194, 0, 0.6986], ["Ba", "4i", 0.3962, 0, 0.0427], ["Cu", "4i", 0.2305, 0, 0.036], ["Au", "4i", 0.4203, 0, 0.3875]]}}, "notes_on_the_results": {"notes": ["The strongest bonds, judged by their lengths, form layers, and the shortest contact between those is Ba–Ba at 4.13 Å.", "The magnetic order is undecided, since no order with opposed spins was tried. DFT often gives a metal weak moments that the real one lacks, so this one's may not be real.", "The Ba–Ba contact of 4.13 Å isn't counted as a bond, but is at most 5% longer than the bonds in Ba metal, so the crystal's bonding may well be three-dimensional after all."]}, "run_times": {"relaxation_and_ground_state": ["The learned potential PET-MAD, first guess at the structure, which DFT may not use (10 atoms): 11 s on 4 vCPUs (Intel Xeon).", "r²SCAN+rVV10 single point (10 atoms, 24 k-points, spin-polarised): 29 s on 4 vCPUs (AMD EPYC).", "r²SCAN+rVV10 single point, 3 runs (10 atoms, 96 k-points, light settings): from 7 s to 20 s (spin-polarised) on 16 vCPUs (AMD EPYC), summing to 47 s.", "r²SCAN+rVV10 relaxation, 4 runs (10 atoms): from 19 s (240 k-points, 3 steps) to 49 s (240 k-points, spin-polarised, 2 steps) on 16 vCPUs (AMD EPYC), summing to 2.3 min.", "r²SCAN+rVV10 single point with band energies (10 atoms, 240 k-points, bands at 177 k-points, spin-polarised): 71 s on 16 vCPUs (AMD EPYC).", "r²SCAN+rVV10 single point with density of states (10 atoms, 60 k-points, 480-point k-mesh for the density of states, spin-polarised): 36 s on 16 vCPUs (AMD EPYC).", "r²SCAN+rVV10+SOC single point with density of states (10 atoms, 60 k-points, 480-point k-mesh for the density of states): 2.6 min on 16 vCPUs (AMD EPYC).", "Together these used 2.0 vCPU-hours."]}}